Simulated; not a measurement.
{"material": "CaZrO₃/LaAl₀.₂₅Sc₀.₇₅O₃ on LaAl₀.₂₅Sc₀.₇₅O₃(001)", "family": "junctions of perovskite oxides", "design": {"substrate": "LaAl0.25Sc0.75O3", "face": "001", "first": "CaZrO3", "second": "LaAl0.25Sc0.75O3"}, "junction": "CaZrO₃/LaAl₀.₂₅Sc₀.₇₅O₃ on LaAl₀.₂₅Sc₀.₇₅O₃(001)", "structure": "perovskite", "substrate": "LaAl₀.₂₅Sc₀.₇₅O₃", "face": "(001)", "method": {"program": "dft", "version": "0.2.0 for most permittivities and relaxations of superlattices", "settings": "PAW at 520 eV. Each layer is relaxed in r²SCAN as a strained bulk crystal. Its band edges are those of a dielectric-dependent hybrid, which is PBE0 with its share of exact exchange set once to the inverse of the layer's electronic permittivity in r²SCAN. r²SCAN adds the shifts from a finer k-mesh and from spin–orbit coupling. The potentials at the atoms of an r²SCAN superlattice line up the two layers, whose middles are held while the interfaces relax, and the barriers are the mean of its two interfaces'."}, "check_against_measurements": {"summary": "The barrier for holes was compared with five measured junctions (Schafranek et al., 2011; Treske et al., 2015; Baniecki et al., 2017; Kim et al., 2019; Hoffmann et al., 2026), which are too few for a verdict. Two of the five are photoemission values that their authors think 0.3 and 0.4 eV too small, and two more junctions were left out since laboratories disagree. Its mean error was 0.58 eV in a value, more than the measured values' mean size of 0.34 eV, and 0.43 eV in a change between two junctions, which beats predicting no change (0.73 eV) only through one of the five. Two barriers calculated as 1.1 eV were measured as 0.16 and 0.30 eV, and one calculated as −0.54 eV as 0.15 eV. HSE06, which hadn't been chosen beforehand, did better on the same five, with 0.37 eV in a value and 0.16 eV in a change. The barrier for electrons did worse than predicting no change, with a mean error of 1.2 eV on six junctions, whose values were derived from valence offsets and gaps, or from tunnelling fits that their authors call underestimates (Kim et al., 2017 and 2019; Cho et al., 2021). Alloys and the gaps are unchecked.", "properties": {"barrier for holes": {"bar": "missed, with too few cases, an error in a change of 0.43 eV, against a bar of 0.35 and 0.73 for predicting no change, and an error in a value of 0.58 eV, against a bar of 0.17", "least_change_taken_as_resolved": "0.75 eV"}}, "failed": {"barrier for electrons": "an error in a change of 0.83 eV, against a bar of 0.13 and 0.27 for predicting no change"}}, "warnings": "An alloy is one small ordered cell, the interfaces are undoped, and the atoms don't vibrate. Whether a layer could be grown, or would relax its strain, separate or take another structure, is untested. Each bulk layer keeps a centre of inversion, so a ferroelectric is calculated unpolarised. The superlattice's free planes can polarise. In five junctions with a titanate, barring their moves in the plane changed the r²SCAN line-up by up to 0.05 eV. Relaxed in the DFT code's r²SCAN, eleven alloys' lattice constants lay from 0.1% below to 0.8% above the interpolated ones, so an alloy's strains can be out by that much. Two B cations in equal amounts are in rock-salt order, whose gap may be far from a random alloy's. The layers share an AO plane at one interface and a BO₂ plane at the other, and the barriers are the mean of the two. Those planes leave no charge even where the cations' valences differ, so any electron gas is left out.", "definitions": "The barrier for electrons is the second layer's conduction edge less the first's, and that for holes is the first's valence edge less the second's. Of the four methods, the last is the result, and the only one that the check against measurements speaks of. The substrate only sets the lattice in the plane. Strain is positive under tension, against a lattice that in an alloy is interpolated linearly between calculated ones.", "barriers_from_the_first_layer_into_the_second_eV": {"r²SCAN": {"electrons": 0.444, "holes": -0.426}, "HSE06": {"electrons": 0.715, "holes": -0.443}, "dielectric-dependent hybrid": {"electrons": 0.63, "holes": -0.541}, "that hybrid with spin–orbit coupling": {"electrons": 0.639, "holes": -0.535}}, "calculated_alignment": "staggered (type II)", "layers": [{"material": "CaZrO₃", "is_an_ordered_model_of_an_alloy": false, "strains_along_the_cell_vectors_in_the_plane_percent": [-0.55, -0.55], "principal_strains_in_the_plane_percent": [-0.55, -0.55], "strain_along_the_growth_percent": 0.32, "mean_bonds_A": {"Zr–O": 2.095}, "mean_B_O_B_angles_degrees": {"in the plane": 145.6, "across the plane": 144.8}, "electronic_permittivity_r2scan": 4.26, "share_of_exact_exchange": 0.235, "orbitals_of_the_edges_r2scan": {"valence": {"O 2p": 0.989, "Zr 4p": 0.011}, "conduction": {"O 2p": 0.033, "Zr 4d": 0.967}}, "gap_eV": {"r²SCAN": 4.523, "HSE06": 5.588, "dielectric-dependent hybrid": 6.196, "that hybrid with spin–orbit coupling": 6.18}, "structure_before_relaxing_A": {"symbols": ["O", "O", "O", "O", "O", "O", "O", "O", "O", "O", "O", "O", "Zr", "Zr", "Zr", "Zr", "Ca", "Ca", "Ca", "Ca"], "cell": [[5.64, 0.0, 0.0], [0.0, 5.64, 0.0], [0.0, 0.0, 8.04642]], "positions": [[1.269, 1.551, -0.201161], [4.089, 1.269, 0.201161], [1.551, 4.371, -0.201161], [4.371, 4.089, 0.201161], [0.282, 0.0, 2.011605], [2.538, 2.82, 2.011605], [1.269, 1.551, 4.224371], [4.089, 1.269, 3.822049], [1.551, 4.371, 4.224371], [4.371, 4.089, 3.822049], [-0.282, 0.0, 6.034815], [3.102, 2.82, 6.034815], [0.0, 0.0, 0.0], [2.82, 2.82, 0.0], [0.0, 0.0, 4.02321], [2.82, 2.82, 4.02321], [2.82, 0.0, 2.011605], [0.0, 2.82, 2.011605], [2.82, 0.0, 6.034815], [0.0, 2.82, 6.034815]]}, "structure_after_relaxing_A": {"symbols": ["O", "O", "O", "O", "O", "O", "O", "O", "O", "O", "O", "O", "Zr", "Zr", "Zr", "Zr", "Ca", "Ca", "Ca", "Ca"], "cell": [[5.64, 0.0, 0.0], [0.0, 5.64, 0.0], [0.0, 0.0, 8.045734]], "positions": [[1.114369, 1.703503, 7.58945], [3.934369, 1.116497, 0.456284], [1.705631, 4.523503, 7.58945], [4.525631, 3.936497, 0.456284], [0.597363, 0.226353, 2.011433], [2.222637, 3.046353, 2.011433], [1.114369, 1.703503, 4.479151], [3.934369, 1.116497, 3.566583], [1.705631, 4.523503, 4.479151], [4.525631, 3.936497, 3.566583], [5.042637, -0.226353, 6.0343], [3.417363, 2.593647, 6.0343], [0.0, 0.0, -0.0], [2.82, 2.82, -0.0], [0.0, 0.0, 4.022867], [2.82, 2.82, 4.022867], [2.881503, -0.26215, 2.011433], [-0.061503, 2.55785, 2.011433], [2.758497, 0.26215, 6.0343], [0.061503, 3.08215, 6.0343]]}}, {"material": "LaAl₀.₂₅Sc₀.₇₅O₃", "is_an_ordered_model_of_an_alloy": true, "strains_along_the_cell_vectors_in_the_plane_percent": [0.0, 0.0], "principal_strains_in_the_plane_percent": [0.0, 0.0], "strain_along_the_growth_percent": 0.23, "mean_bonds_A": {"Al–O": 1.954, "Sc–O": 2.088}, "mean_B_O_B_angles_degrees": {"in the plane": 152.9, "across the plane": 152.3}, "electronic_permittivity_r2scan": 4.59, "share_of_exact_exchange": 0.218, "orbitals_of_the_edges_r2scan": {"valence": {"O 2p": 0.973, "La 5p": 0.009, "La 5d": 0.009}, "conduction": {"O 2p": 0.034, "Sc 3d": 0.549, "La 5d": 0.137, "La 4f": 0.278}}, "gap_eV": {"r²SCAN": 4.541, "HSE06": 5.86, "dielectric-dependent hybrid": 6.285, "that hybrid with spin–orbit coupling": 6.285}, "structure_before_relaxing_A": {"symbols": ["O", "O", "O", "O", "O", "O", "O", "O", "O", "O", "O", "O", "Al", "Sc", "Sc", "Sc", "La", "La", "La", "La"], "cell": [[5.64, 0.0, 0.0], [0.0, 5.64, 0.0], [0.0, 0.0, 7.977]], "positions": [[1.269, 1.551, -0.199404], [4.089, 1.269, 0.199404], [1.551, 4.371, -0.199404], [4.371, 4.089, 0.199404], [0.28203, 0.0, 1.99425], [2.53797, 2.82, 1.99425], [1.269, 1.551, 4.187904], [4.089, 1.269, 3.789096], [1.551, 4.371, 4.187904], [4.371, 4.089, 3.789096], [-0.28203, 0.0, 5.98275], [3.10203, 2.82, 5.98275], [0.0, 0.0, 0.0], [2.82, 2.82, 0.0], [0.0, 0.0, 3.9885], [2.82, 2.82, 3.9885], [2.82, 0.0, 1.99425], [0.0, 2.82, 1.99425], [2.82, 0.0, 5.98275], [0.0, 2.82, 5.98275]]}, "structure_after_relaxing_A": {"symbols": ["O", "O", "O", "O", "O", "O", "O", "O", "O", "O", "O", "O", "Al", "Sc", "Sc", "Sc", "La", "La", "La", "La"], "cell": [[5.64, 0.0, 0.0], [0.0, 5.64, 0.0], [0.018824, 0.005232, 7.995692]], "positions": [[1.213086, 1.517707, 7.656322], [4.145431, 1.196896, 0.34441], [1.513392, 4.448336, 7.651282], [4.445738, 4.127525, 0.33937], [0.472968, 0.108591, 1.899562], [2.336856, 2.951239, 1.987768], [1.129073, 1.701885, 4.362099], [3.953191, 1.118652, 3.612327], [1.705633, 4.526579, 4.383365], [4.529751, 3.943347, 3.633592], [5.185856, -0.103359, 6.096129], [3.321968, 2.693993, 6.007923], [0.0, 0.0, -0.0], [2.82, 2.82, -0.0], [0.009412, 0.002616, 3.997846], [2.829412, 2.822616, 3.997846], [2.864628, -0.172461, 1.95021], [-0.032105, 2.62513, 1.949117], [2.794196, 0.177693, 6.045481], [0.050929, 3.020101, 6.046574]]}}], "superlattice": {"thicknesses_A": {"CaZrO₃": 22.1, "LaAl₀.₂₅Sc₀.₇₅O₃": 26.0}, "atoms_held": [1, 3, 6, 8, 11, 14, 17, 20, 23, 26, 29, 31, 34, 36, 39, 42, 45, 48, 51, 53, 56, 59, 63, 66, 70, 73, 76, 79, 82, 85, 89, 92, 95, 98, 102, 105, 108, 111, 115, 118], "structure_before_relaxing_A": {"symbols": ["O", "O", "O", "O", "O", "O", "O", "O", "O", "O", "O", "O", "O", "O", "O", "O", "O", "O", "O", "O", "O", "O", "O", "O", "O", "O", "O", "O", "O", "O", "O", "O", "O", "Zr", "Zr", "Zr", "Zr", "Zr", "Zr", "Zr", "Zr", "Zr", "Zr", "Zr", "Ca", "Ca", "Ca", "Ca", "Ca", "Ca", "Ca", "Ca", "Ca", "Ca", "Ca", "O", "O", "O", "O", "O", "O", "O", "O", "O", "O", "O", "O", "O", "O", "O", "O", "O", "O", "O", "O", "O", "O", "O", "O", "O", "O", "O", "O", "O", "O", "O", "O", "O", "O", "O", "O", "O", "O", "O", "Al", "Al", "Al", "Sc", "Sc", "Sc", "Sc", "Sc", "Sc", "Sc", "Sc", "Sc", "Sc", "La", "La", "La", "La", "La", "La", "La", "La", "La", "La", "La", "La", "La"], "cell": [[5.64, 0.0, 0.0], [0.0, 5.64, 0.0], [0.061178, 0.017004, 48.111768]], "positions": [[1.175547, 1.720507, 47.655484], [1.114369, 1.703503, 7.58945], [1.114369, 1.703503, 15.635184], [3.934369, 1.116497, 8.502018], [3.934369, 1.116497, 16.547752], [1.766809, 4.540507, 47.655484], [1.705631, 4.523503, 7.58945], [1.705631, 4.523503, 15.635184], [4.525631, 3.936497, 8.502018], [4.525631, 3.936497, 16.547752], [0.597363, 0.226353, 2.011433], [0.597363, 0.226353, 10.057167], [0.597363, 0.226353, 18.102901], [2.222637, 3.046353, 2.011433], [2.222637, 3.046353, 10.057167], [2.222637, 3.046353, 18.102901], [1.114369, 1.703503, 4.479151], [1.114369, 1.703503, 12.524885], [1.114369, 1.703503, 20.570619], [3.934369, 1.116497, 3.566583], [3.934369, 1.116497, 11.612317], [3.934369, 1.116497, 19.658051], [1.705631, 4.523503, 4.479151], [1.705631, 4.523503, 12.524885], [1.705631, 4.523503, 20.570619], [4.525631, 3.936497, 3.566583], [4.525631, 3.936497, 11.612317], [4.525631, 3.936497, 19.658051], [5.042637, 5.413647, 6.0343], [5.042637, 5.413647, 14.080034], [3.417363, 2.593647, 6.0343], [3.417363, 2.593647, 14.080034], [3.417363, 2.593647, 22.125768], [0.0, -0.0, 0.0], [5.64, 5.64, 8.045734], [5.64, 5.64, 16.091468], [2.82, 2.82, 8.045734], [2.82, 2.82, 16.091468], [5.64, 5.64, 4.022867], [5.64, 5.64, 12.068601], [5.64, 5.64, 20.114335], [2.82, 2.82, 4.022867], [2.82, 2.82, 12.068601], [2.82, 2.82, 20.114335], [2.881503, 5.37785, 2.011433], [2.881503, 5.37785, 10.057167], [2.881503, 5.37785, 18.102901], [5.578497, 2.55785, 2.011433], [5.578497, 2.55785, 10.057167], [5.578497, 2.55785, 18.102901], [2.758497, 0.26215, 6.0343], [2.758497, 0.26215, 14.080034], [0.061503, 3.08215, 6.0343], [0.061503, 3.08215, 14.080034], [0.061503, 3.08215, 22.125768], [1.198968, 1.513783, 23.785322], [1.217792, 1.519015, 31.781014], [1.236616, 1.524247, 39.776706], [4.150137, 1.198204, 24.469102], [4.168961, 1.203436, 32.464794], [4.187785, 1.208668, 40.460486], [4.145431, 1.196896, 0.34441], [1.499274, 4.444412, 23.780282], [1.518098, 4.449644, 31.775974], [1.536922, 4.454876, 39.771666], [4.450444, 4.128833, 24.464062], [4.469268, 4.134065, 32.459754], [4.488092, 4.139297, 40.455446], [4.445738, 4.127525, 0.33937], [0.477674, 0.109899, 26.024254], [0.496498, 0.115131, 34.019946], [0.515322, 0.120363, 42.015638], [2.341562, 2.952547, 26.11246], [2.360386, 2.957779, 34.108152], [2.37921, 2.963011, 42.103844], [1.133779, 1.703193, 28.486791], [1.152603, 1.708425, 36.482483], [1.171427, 1.713657, 44.478175], [3.957897, 1.11996, 27.737019], [3.976721, 1.125192, 35.732711], [3.995545, 1.130424, 43.728403], [1.710339, 4.527887, 28.508057], [1.729163, 4.533119, 36.503749], [1.747987, 4.538351, 44.499441], [4.534457, 3.944655, 27.758284], [4.553281, 3.949887, 35.753976], [4.572105, 3.955119, 43.749668], [5.171738, 5.532717, 22.225129], [5.190562, 5.537949, 30.220821], [5.209386, 5.543181, 38.216513], [5.22821, 5.548413, 46.212205], [3.326674, 2.695301, 30.132615], [3.345498, 2.700533, 38.128307], [3.364322, 2.705765, 46.123999], [5.644706, 5.641308, 24.124692], [5.66353, 5.64654, 32.120384], [5.682354, 5.651772, 40.116076], [2.824706, 2.821308, 24.124692], [2.84353, 2.82654, 32.120384], [2.862354, 2.831772, 40.116076], [2.82, 2.82, 0.0], [5.654118, 5.643924, 28.122538], [5.672942, 5.649156, 36.11823], [5.691766, 5.654388, 44.113922], [2.834118, 2.823924, 28.122538], [2.852942, 2.829156, 36.11823], [2.871766, 2.834388, 44.113922], [2.869334, 5.468847, 26.074902], [2.888158, 5.474079, 34.070594], [2.906982, 5.479311, 42.066286], [5.612601, 2.626438, 26.073809], [5.631425, 2.63167, 34.069501], [5.650249, 2.636902, 42.065193], [2.780078, 0.173769, 22.174481], [2.798902, 0.179001, 30.170173], [2.817726, 0.184233, 38.165865], [2.83655, 0.189465, 46.161557], [0.055635, 3.021409, 30.171266], [0.074459, 3.026641, 38.166958], [0.093283, 3.031873, 46.16265]]}, "structure_after_relaxing_A": {"symbols": ["O", "O", "O", "O", "O", "O", "O", "O", "O", "O", "O", "O", "O", "O", "O", "O", "O", "O", "O", "O", "O", "O", "O", "O", "O", "O", "O", "O", "O", "O", "O", "O", "O", "Zr", "Zr", "Zr", "Zr", "Zr", "Zr", "Zr", "Zr", "Zr", "Zr", "Zr", "Ca", "Ca", "Ca", "Ca", "Ca", "Ca", "Ca", "Ca", "Ca", "Ca", "Ca", "O", "O", "O", "O", "O", "O", "O", "O", "O", "O", "O", "O", "O", "O", "O", "O", "O", "O", "O", "O", "O", "O", "O", "O", "O", "O", "O", "O", "O", "O", "O", "O", "O", "O", "O", "O", "O", "O", "O", "Al", "Al", "Al", "Sc", "Sc", "Sc", "Sc", "Sc", "Sc", "Sc", "Sc", "Sc", "Sc", "La", "La", "La", "La", "La", "La", "La", "La", "La", "La", "La", "La", "La"], "cell": [[5.64, 0.0, 0.0], [0.0, 5.64, 0.0], [0.061178, 0.017004, 48.111768]], "positions": [[1.223827, 1.641135, 47.664553], [1.114369, 1.703503, 7.58945], [1.115459, 1.70447, 15.630626], [3.934369, 1.116497, 8.502018], [3.935742, 1.124036, 16.565397], [1.70574, 4.470098, 47.67019], [1.705631, 4.523503, 7.58945], [1.704595, 4.528406, 15.643827], [4.525631, 3.936497, 8.502018], [4.523947, 3.941512, 16.550836], [0.613121, 0.240726, 2.057839], [0.597363, 0.226353, 10.057167], [0.588931, 0.249084, 18.116719], [2.203416, 3.062399, 2.063481], [2.222637, 3.046353, 10.057167], [2.211398, 3.040859, 18.093993], [1.111667, 1.702937, 4.514692], [1.114369, 1.703503, 12.524885], [1.092246, 1.738097, 20.604879], [3.937346, 1.125004, 3.574962], [3.934369, 1.116497, 11.612317], [3.912394, 1.099611, 19.722548], [1.691717, 4.524624, 4.51588], [1.705631, 4.523503, 12.524885], [1.756375, 4.579847, 20.499379], [4.516606, 3.952597, 3.579548], [4.525631, 3.936497, 11.612317], [4.506605, 3.96506, 19.652182], [5.025283, 5.413198, 6.051023], [5.042637, 5.413647, 14.080034], [3.424093, 2.591579, 6.048771], [3.417363, 2.593647, 14.080034], [3.359568, 2.695139, 22.097548], [-0.009228, -0.022559, 0.111042], [5.64, 5.64, 8.045734], [5.639191, 5.646118, 16.098392], [2.82, 2.82, 8.045734], [2.820215, 2.821903, 16.086619], [5.632411, 5.647128, 4.064885], [5.64, 5.64, 12.068601], [5.643455, 5.638195, 20.139059], [2.807679, 2.824503, 4.030342], [2.82, 2.82, 12.068601], [2.804872, 2.812308, 20.098251], [2.884037, 5.363565, 2.037237], [2.881503, 5.37785, 10.057167], [2.877336, 5.373147, 18.119932], [5.575063, 2.574037, 2.04869], [5.578497, 2.55785, 10.057167], [5.574426, 2.570032, 18.107973], [2.750706, 0.272475, 6.048686], [2.758497, 0.26215, 14.080034], [0.057703, 3.086094, 6.051619], [0.061503, 3.08215, 14.080034], [0.028953, 3.018989, 22.347235], [1.201019, 1.501703, 23.786252], [1.217792, 1.519015, 31.781014], [1.240227, 1.521863, 39.767688], [4.137141, 1.169612, 24.433689], [4.168961, 1.203436, 32.464794], [4.191291, 1.21134, 40.444563], [3.922363, 1.069023, 0.425888], [1.510347, 4.442182, 23.802857], [1.518098, 4.449644, 31.775974], [1.53415, 4.449895, 39.763486], [4.449684, 4.123852, 24.453051], [4.469268, 4.134065, 32.459754], [4.483595, 4.142274, 40.440142], [4.545123, 3.897871, 0.433512], [0.469596, 0.106273, 26.022941], [0.496498, 0.115131, 34.019946], [0.517501, 0.114517, 41.981712], [2.35508, 2.936951, 26.099327], [2.360386, 2.957779, 34.108152], [2.378734, 2.961434, 42.09019], [1.137724, 1.697595, 28.483885], [1.152603, 1.708425, 36.482483], [1.199325, 1.687238, 44.447512], [3.9565, 1.108253, 27.741389], [3.976721, 1.125192, 35.732711], [4.017064, 1.150186, 43.680729], [1.718576, 4.52529, 28.496726], [1.729163, 4.533119, 36.503749], [1.734242, 4.524358, 44.45932], [4.543968, 3.932101, 27.750561], [4.553281, 3.949887, 35.753976], [4.56355, 3.964111, 43.693499], [5.192526, 5.46906, 22.19008], [5.192378, 5.533509, 30.218618], [5.209386, 5.543181, 38.216513], [5.18133, 5.515619, 46.122935], [3.327194, 2.693835, 30.130526], [3.345498, 2.700533, 38.128307], [3.406141, 2.681497, 46.130113], [5.655446, 5.625217, 24.121919], [5.66353, 5.64654, 32.120384], [5.682219, 5.651756, 40.098054], [2.819183, 2.823164, 24.098652], [2.84353, 2.82654, 32.120384], [2.862669, 2.831206, 40.107573], [2.813224, 2.799942, 0.105805], [5.655886, 5.639117, 28.117553], [5.672942, 5.649156, 36.11823], [5.694144, 5.65058, 44.042428], [2.839015, 2.816808, 28.115099], [2.852942, 2.829156, 36.11823], [2.886525, 2.843723, 44.103976], [2.870175, 5.457715, 26.082312], [2.888158, 5.474079, 34.070594], [2.909906, 5.479689, 42.041643], [5.619308, 2.620288, 26.047309], [5.631425, 2.63167, 34.069501], [5.655857, 2.641335, 42.031546], [2.79008, 0.173577, 22.287095], [2.79968, 0.177639, 30.165958], [2.817726, 0.184233, 38.165865], [2.822529, 0.24239, 46.099696], [0.057156, 3.018238, 30.16443], [0.074459, 3.026641, 38.166958], [0.102399, 3.038248, 46.088684]]}}, "run_times": ["r²SCAN relaxation of a strained layer in the DFT code, 4 runs (20 atoms): 33 to 97 s each on 16 vCPUs (AMD EPYC, Intel Xeon).", "r²SCAN bands and permittivity of a strained layer in the DFT code, 2 runs (20 atoms): 83 to 208 s each on 16 vCPUs (Intel Xeon).", "r²SCAN, HSE06, dielectric-dependent hybrid and spin–orbit levels of a strained layer in the DFT code, 2 runs (20 atoms): 76 to 222 s each on 16 vCPUs (AMD EPYC).", "r²SCAN relaxation of the superlattice (120 atoms): 293 s on 16 vCPUs (Intel Xeon)."]}